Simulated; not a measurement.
{"formula": "K2Ti(O2)F4·H2O", "space_group": "P2_1/c", "property": "spin–orbit splittings at the band edges", "method": {"name": "r²SCAN with spin–orbit coupling", "program": "dft", "known_error": "In our tests on 11 semiconductors with no atom heavier than tellurium, r²SCAN's split-off energies were typically 5% under the measured ones (in Carrier and Wei, arXiv:cond-mat/0403409), while its gaps are usually too narrow, and its spin splittings have had only one test against measurement (Sakano et al., arXiv:1205.3005)."}, "notes": ["The bands, and so the gap, were made self-consistent with spin–orbit coupling, with no atom moved.", "The crystal has an inversion, which with time reversal keeps every level twofold, so no band's spins are split.", "Coordinates of k are in the reciprocal axes of the conventional cell.", "The remaining notes are on the crystal's structure and ground state.", "In a wide-gap oxide of Ti, V, Nb, Ta, Mo or W, the gap in r²SCAN is typically 0 to 15% below the measured edge of absorption, by our tests."], "values": {"r²SCAN_gap_without_the_coupling_eV": 3.04, "r²SCAN_gap_with_the_coupling_eV": 3.04, "valence_top_at": "Γ", "conduction_bottom_at": "near k = (0.25, 0, −0.33)", "valence_spin_splitting_meV": 0, "valence_spin_splitting_coefficient_α_eV_Å": 0, "conduction_spin_splitting_meV": 0, "conduction_spin_splitting_coefficient_α_eV_Å": 0}, "structure": {"cell": {"a": 5.976, "b": 14.224, "c": 8.445, "beta": 119.38}, "sites": [["K", "4e", 0.1932, 0.2124, 0.2887], ["K", "4e", 0.2367, 0.589, 0.7948], ["Ti", "4e", 0.4345, 0.598, 0.3664], ["O", "4e", 0.1634, 0.1318, 0.5924], ["O", "4e", 0.3319, 0.7181, 0.265], ["O", "4e", 0.3369, 0.7089, 0.4383], ["H", "4e", 0.0553, 0.0931, 0.4876], ["H", "4e", 0.2671, 0.0882, 0.6893], ["F", "4e", 0.0944, 0.5474, 0.2383], ["F", "4e", 0.2116, 0.1251, -0.0007], ["F", "4e", 0.4586, 0.5473, 0.5996], ["F", "4e", 0.4734, 0.5731, 0.1553]], "relaxed_in": "r²SCAN", "starting_structure": "a measured one from the Crystallography Open Database"}, "ground_state": {"method": "r²SCAN", "program": "dft", "energy_above_hull_meV_per_atom": 66, "magnetic_order": "none"}, "notes_on_the_results": {"notes": ["Without the coupling, neither edge is a threefold level that lies clear of the other bands, so no split-off energy is given."]}, "run_times": {"this_property": ["r²SCAN+SOC single point with band energies (48 atoms, 18 k-points, with a search for the band edges over many further k-points): 24 s on 16 vCPUs (AMD EPYC)."]}}